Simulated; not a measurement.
{"material": "amorphous SiO₂/largely crystalline HfO₂ with an oxide layer of Pr, at 10.9×10¹⁴ cations/cm²", "family": "thinner and thicker dipole layers between amorphous silica and largely crystalline hafnia", "design": {"dopant": "Pr", "codopant": null, "share": 50, "cations": 12}, "added_cations_1e14_per_cm2": {"Pr": 10.88}, "method": "Learned potentials made this structure. NEP89 quenched the two films, and PET-MAD relaxed them, and then, with every mass set to 25 u, melted the middle of the stack at 5000 K, held it at 3200 K for 4.5 ps, cooled it to 1400 K in 9 ps and then to 100 K, and relaxed it. r²SCAN in our DFT code at 500 eV (PAW, Γ point, dipole correction) then relaxed it for up to 12 steps, towards 0.12 eV/Å. Atoms tagged 0 stayed where the potentials put them, and those tagged 2 moved as one body. The undoped stacks' and crystalline oxides' values were calculated beforehand in our DFT code, with the same PAW files. A threshold shift is the vacuum step of a blank, which is the same stack with a layer of HfO₂, less this stack's. The learned potential is poor for open 4f shells, so it melted La in place of Pr, and only the DFT relaxation tells the two apart. There Pr is trivalent, with its 4f electrons held in the core, so their levels are left out of the gap. The blank's layer has as many cations as this one. What HSE06 adds to the blank is taken from a blank with eight. No cell was tested for whether bonds still join the silica to the hafnia.", "check_against_measurements": "At this dose the method failed its check. With La, Al and Y, mean shifts from the blank were 0.37 V off, where predicting no shift gives 0.29, though the three came out in the measured order. From the stack with no layer, which wasn't the check's zero, they were 0.20 V off. The measured values were interpolated or scaled from other doses, and the other elements and quantities are unchecked at this one. No measured shift was compared for Pr.", "limits": "There is no silicon channel, gate metal or fixed charge, and the layer was put at the interface by hand. The potentials have no explicit long-range electrostatics. PET-MAD's energies favour large dipoles more than r²SCAN's do, so it probably exaggerates differences between layers. The slab's free faces can set its gap. The melt's height is fixed by an assumed volume for each oxide, which the added thickness mostly repeats.", "note": "This is one small glass. Its step scatters from glass to glass by 0.6 to 1.2 V, depending on the layer, so only the mean of many is a prediction. A state's shares are as our DFT code divides it among the atoms, and another division would give other shares.", "caution": "Some of these results are doubtful; see the notes after them.", "zero_of_the_shifts": "The blank only adds HfO₂ to HfO₂, which should shift nothing, yet its vacuum step lies 0.41 ± 0.05 V from that of the stack with no layer, for an unknown cause. So the zero of these shifts is unsure by about that much, and those from the blank were mostly more negative than the measured ones.", "threshold_shift_of_all_cells_V": {"mean": -0.858, "standard_error": 0.08, "cells": 127, "mean_from_the_stack_with_no_layer": -0.445}, "r2SCAN": {"vacuum_step_hafnia_less_silica_eV": -1.148, "slab_gap_eV": 3.898, "highest_filled_state_shares": {"O": 0.94, "Si": 0.0, "Hf": 0.02, "Pr": 0.03}, "lowest_empty_state_shares": {"O": 0.4, "Si": 0.0, "Hf": 0.59, "Pr": 0.01}, "threshold_shift_V": 0.002, "largest_force_left_eV_per_angstrom": 0.138, "dopants": {"Pr": {"effective_coordination_number": 5.38, "oxygen_bond_angstrom": 2.401, "share_of_its_oxygens_on_Si": 0.46, "share_of_its_oxygens_on_Hf": 0.37}}, "Si_O_Si_bridges": 41, "oxygens_on_one_Si": 14, "O_O_bonds": 0}, "structure_from_the_learned_potentials": {"cell_angstrom": [10.5, 10.5, 31.0], "elements": "O Si Si O O Si Si O O Si O O Si O O O O O Si O O O O O O O O O Si O O Si O O O Si Si O O O Si O O O Si O O Si O O Si Si Si O Si O O O O Si O O Si Si Si O Si Si O O O O O O Hf O Hf Hf O O O O Hf Hf O Hf O O O O O O Hf Hf O O Hf Hf O O Hf O O Hf Hf O O O O Hf Hf O O Hf O O Hf O O O O O Hf O O Hf O Hf O Hf O O O O Hf O O O Hf O O O O Hf O Pr Pr O Pr Pr Pr O O O Pr O Pr Pr O O Pr Pr O Pr O Pr O O O O O O O O", "tags": "011101000001011010001111010101010000000011110111101000111001010111011001112211222121221112221211221122122221111211211122121212111222221211221121111111111111111111111111111111", "positions_angstrom": [[0.079, 10.281, 7.766], [8.555, 3.328, 11.545], [5.89, 6.077, 10.037], [1.114, 3.671, 9.945], [1.404, 2.57, 7.563], [6.72, 3.287, 9.229], [5.028, 10.358, 7.131], [2.867, 2.865, 5.452], [10.083, 4.404, 7.786], [9.795, 4.608, 6.175], [2.537, 8.238, 8.535], [9.507, 4.647, 11.259], [1.362, 2.436, 5.941], [8.683, 7.886, 11.35], [4.661, 0.488, 11.283], [9.0, 10.304, 5.607], [6.687, 7.394, 9.472], [5.268, 10.115, 8.71], [1.043, 3.939, 8.362], [8.203, 4.44, 5.824], [8.644, 9.142, 9.119], [5.807, 6.411, 11.648], [10.011, 0.867, 10.019], [0.601, 8.661, 10.384], [4.459, 1.349, 6.827], [9.965, 10.05, 12.242], [0.972, 0.906, 5.551], [4.403, 8.447, 10.729], [0.024, 10.211, 6.129], [3.539, 6.62, 12.678], [4.045, 9.175, 6.598], [4.806, 8.116, 14.807], [6.815, 3.069, 7.607], [0.403, 8.743, 5.608], [2.076, 5.134, 7.968], [9.358, 0.05, 8.819], [3.682, 5.298, 8.19], [0.218, 3.483, 5.414], [10.279, 6.094, 5.725], [7.656, 1.917, 5.488], [4.655, 7.572, 12.083], [0.22, 7.603, 12.933], [7.349, 3.445, 12.638], [5.617, 6.711, 14.949], [0.621, 7.326, 6.348], [4.325, 5.562, 9.678], [7.999, 2.763, 10.112], [5.204, 9.835, 10.332], [6.753, 9.616, 10.846], [2.228, 7.192, 6.137], [10.173, 8.503, 11.76], [4.264, 2.882, 6.299], [7.805, 0.562, 6.353], [8.265, 0.832, 7.898], [10.45, 0.964, 11.592], [5.376, 2.701, 9.826], [6.825, 4.896, 9.532], [6.435, 10.212, 6.348], [4.238, 3.925, 7.556], [9.488, 0.264, 15.642], [4.31, 6.599, 7.436], [1.027, 6.22, 10.177], [3.308, 7.849, 7.146], [0.617, 4.868, 11.04], [1.132, 7.617, 9.262], [3.027, 1.699, 16.078], [7.058, 3.302, 6.036], [7.693, 8.45, 10.202], [3.194, 8.136, 14.947], [5.545, 3.432, 5.419], [0.199, 7.421, 7.932], [9.522, 2.17, 12.194], [9.935, 7.357, 21.853], [6.924, 3.814, 21.615], [4.182, 3.863, 24.06], [0.301, 3.866, 25.534], [5.951, 9.159, 21.492], [3.491, 7.338, 19.961], [5.598, 5.618, 23.577], [3.068, 5.613, 23.772], [2.742, 0.362, 25.583], [7.215, 5.701, 19.898], [6.846, 2.112, 25.16], [0.417, 5.466, 21.456], [8.32, 5.613, 23.772], [6.847, 9.112, 25.16], [6.085, 0.178, 17.943], [1.04, 7.029, 16.404], [9.569, 3.928, 21.872], [7.992, 7.361, 25.584], [5.551, 3.866, 25.532], [5.595, 2.116, 23.575], [3.124, 4.034, 20.172], [1.597, 9.11, 25.162], [4.53, 5.5, 19.877], [2.016, 5.96, 20.342], [1.597, 5.612, 25.163], [4.184, 7.363, 24.061], [9.716, 8.958, 19.805], [6.814, 2.456, 19.503], [1.597, 2.112, 25.16], [0.301, 0.366, 25.534], [4.641, 9.176, 19.913], [9.434, 3.863, 24.06], [9.433, 7.364, 24.06], [0.3, 7.367, 25.536], [0.346, 2.117, 23.577], [9.765, 5.676, 19.817], [9.656, 0.367, 21.956], [5.713, 8.705, 17.891], [5.876, 5.571, 21.472], [3.069, 9.112, 23.772], [7.126, 7.386, 21.82], [8.241, 3.888, 19.85], [7.992, 0.362, 25.583], [2.124, 3.74, 18.482], [8.394, 7.337, 20.241], [2.627, 0.142, 18.282], [2.742, 7.36, 25.585], [3.068, 2.115, 23.771], [7.052, 8.777, 19.716], [8.319, 9.114, 23.772], [3.223, 0.158, 20.17], [2.743, 3.862, 25.586], [2.142, 8.763, 20.61], [9.433, 0.364, 24.059], [4.394, 0.337, 21.928], [5.744, 2.152, 21.336], [6.878, 0.442, 21.326], [4.182, 0.364, 24.059], [5.55, 0.367, 25.533], [0.348, 5.617, 23.578], [8.319, 2.114, 23.77], [5.55, 7.366, 25.536], [0.349, 9.286, 21.38], [0.347, 9.116, 23.576], [1.452, 0.682, 20.936], [4.506, 7.341, 21.816], [6.848, 5.612, 25.162], [5.598, 9.116, 23.577], [3.88, 7.723, 18.038], [4.401, 3.884, 21.913], [7.993, 3.862, 25.585], [0.168, 2.132, 21.486], [9.032, 5.526, 15.552], [1.822, 9.083, 16.502], [6.264, 1.352, 13.289], [3.074, 4.518, 14.752], [8.441, 3.279, 15.712], [5.044, 4.688, 13.804], [1.939, 2.539, 14.229], [9.702, 2.297, 19.762], [5.44, 9.176, 15.859], [5.207, 8.607, 13.247], [1.038, 1.879, 17.587], [8.612, 4.008, 17.897], [8.051, 7.473, 15.355], [3.408, 2.349, 10.841], [9.222, 1.107, 17.069], [1.568, 3.658, 21.405], [1.696, 6.3, 14.117], [8.121, 0.408, 19.152], [0.415, 3.434, 15.973], [4.862, 1.959, 17.208], [9.522, 9.179, 15.93], [0.185, 5.293, 17.452], [1.428, 4.548, 12.37], [8.35, 0.88, 14.641], [7.291, 7.634, 17.439], [4.087, 2.115, 19.916], [0.588, 0.609, 15.377], [1.478, 1.326, 11.909], [6.063, 2.745, 15.255], [4.265, 2.611, 12.93]]}, "structure_after_r2SCAN": {"cell_angstrom": [10.5, 10.5, 31.0], "elements": "O Si Si O O Si Si O O Si O O Si O O O O O Si O O O O O O O O O Si O O Si O O O Si Si O O O Si O O O Si O O Si O O Si Si Si O Si O O O O Si O O Si Si Si O Si Si O O O O O O Hf O Hf Hf O O O O Hf Hf O Hf O O O O O O Hf Hf O O Hf Hf O O Hf O O Hf Hf O O O O Hf Hf O O Hf O O Hf O O O O O Hf O O Hf O Hf O Hf O O O O Hf O O O Hf O O O O Hf O Pr Pr O Pr Pr Pr O O O Pr O Pr Pr O O Pr Pr O Pr O Pr O O O O O O O O", "tags": "011101000001011010001111010101010000000011110111101000111001010111011001112211222121221112221211221122122221111211211122121212111222221211221121111111111111111111111111111111", "positions_angstrom": [[0.079, 10.281, 7.766], [8.545, 3.362, 11.483], [5.908, 6.052, 9.999], [1.128, 3.695, 9.953], [1.404, 2.57, 7.563], [6.698, 3.239, 9.227], [5.028, 10.358, 7.131], [2.867, 2.865, 5.452], [10.083, 4.404, 7.786], [9.795, 4.608, 6.175], [2.537, 8.238, 8.535], [9.456, 4.687, 11.133], [1.362, 2.436, 5.941], [8.698, 7.883, 11.337], [4.562, 0.405, 11.237], [9.0, 10.304, 5.607], [6.734, 7.35, 9.442], [5.268, 10.115, 8.71], [1.043, 3.939, 8.362], [8.203, 4.44, 5.824], [8.633, 9.152, 9.118], [5.773, 6.401, 11.601], [10.013, 0.906, 9.991], [0.591, 8.71, 10.349], [4.459, 1.349, 6.827], [9.893, 10.083, 12.198], [0.972, 0.906, 5.551], [4.369, 8.37, 10.549], [0.024, 10.211, 6.129], [3.428, 6.584, 12.512], [4.045, 9.175, 6.598], [4.592, 8.205, 14.566], [6.815, 3.069, 7.607], [0.403, 8.743, 5.608], [2.076, 5.134, 7.968], [9.358, 0.05, 8.819], [3.682, 5.298, 8.19], [0.218, 3.483, 5.414], [10.279, 6.094, 5.725], [7.656, 1.917, 5.488], [4.55, 7.529, 11.925], [0.302, 7.686, 12.888], [7.344, 3.526, 12.574], [5.347, 6.784, 14.8], [0.621, 7.326, 6.348], [4.337, 5.546, 9.662], [7.978, 2.705, 10.101], [5.177, 9.779, 10.301], [6.715, 9.568, 10.836], [2.228, 7.192, 6.137], [10.175, 8.537, 11.737], [4.264, 2.882, 6.299], [7.805, 0.562, 6.353], [8.265, 0.832, 7.898], [10.407, 0.988, 11.572], [5.363, 2.627, 9.801], [6.82, 4.843, 9.537], [6.435, 10.212, 6.348], [4.238, 3.925, 7.556], [9.135, 0.501, 15.292], [4.31, 6.599, 7.436], [1.015, 6.25, 10.158], [3.308, 7.849, 7.146], [0.57, 4.922, 11.014], [1.126, 7.644, 9.256], [2.622, 1.883, 15.948], [7.058, 3.302, 6.036], [7.697, 8.43, 10.195], [2.998, 8.328, 14.672], [5.545, 3.432, 5.419], [0.199, 7.421, 7.932], [9.566, 2.264, 12.159], [9.199, 7.921, 21.298], [6.164, 4.361, 21.082], [3.427, 4.433, 23.536], [-0.455, 4.436, 25.01], [5.237, 9.757, 21.007], [2.765, 7.901, 19.478], [4.843, 6.188, 23.053], [2.313, 6.183, 23.248], [1.987, 0.932, 25.059], [6.447, 6.206, 19.332], [6.091, 2.682, 24.636], [-0.371, 6.057, 20.92], [7.564, 6.184, 23.248], [6.092, 9.682, 24.636], [5.464, 0.715, 17.378], [0.753, 7.246, 16.161], [8.814, 4.51, 21.358], [7.236, 7.932, 25.06], [4.796, 4.436, 25.008], [4.84, 2.686, 23.051], [2.362, 4.604, 19.716], [0.842, 9.681, 24.638], [3.777, 6.066, 19.394], [1.254, 6.527, 19.792], [0.842, 6.182, 24.639], [3.428, 7.934, 23.537], [9.007, 9.549, 19.245], [6.004, 3.018, 18.955], [0.842, 2.682, 24.636], [-0.454, 0.936, 25.01], [3.949, 9.744, 19.424], [8.679, 4.433, 23.536], [8.678, 7.935, 23.536], [-0.455, 7.938, 25.012], [-0.409, 2.687, 23.053], [9.014, 6.175, 19.235], [8.921, 0.936, 21.434], [5.193, 9.252, 17.546], [5.17, 6.15, 20.942], [2.314, 9.682, 23.248], [6.363, 7.934, 21.162], [7.479, 4.439, 19.274], [7.237, 0.932, 25.059], [1.362, 4.208, 18.065], [7.62, 7.906, 19.464], [1.696, 0.259, 17.917], [1.986, 7.93, 25.061], [2.313, 2.685, 23.247], [6.367, 9.521, 19.284], [7.564, 9.684, 23.248], [2.468, 0.663, 19.692], [1.988, 4.432, 25.062], [1.456, 9.305, 20.292], [8.677, 0.934, 23.535], [3.637, 0.895, 21.429], [4.972, 2.719, 20.814], [6.138, 1.064, 20.865], [3.427, 0.934, 23.535], [4.795, 0.937, 25.009], [-0.407, 6.188, 23.054], [7.564, 2.684, 23.246], [4.795, 7.936, 25.012], [-0.409, 9.833, 20.843], [-0.408, 9.686, 23.052], [0.675, 1.283, 20.313], [3.752, 7.902, 21.31], [6.092, 6.182, 24.638], [4.842, 9.686, 23.053], [3.384, 8.272, 17.571], [3.636, 4.418, 21.404], [7.238, 4.432, 25.061], [-0.568, 2.71, 20.972], [8.623, 5.853, 15.178], [1.405, 9.389, 16.022], [6.024, 1.425, 13.068], [3.088, 4.532, 14.787], [8.183, 3.566, 15.153], [4.907, 4.769, 13.537], [1.72, 2.72, 13.993], [8.948, 2.862, 19.271], [5.377, 9.285, 15.488], [5.077, 8.619, 13.025], [0.561, 2.195, 17.205], [7.864, 4.35, 17.339], [7.624, 7.796, 15.235], [3.285, 2.219, 10.644], [8.791, 1.433, 16.641], [0.809, 4.256, 20.934], [1.665, 6.34, 14.146], [7.461, 1.033, 18.689], [0.076, 3.788, 15.495], [4.476, 2.757, 16.809], [9.246, 9.429, 15.626], [-0.386, 5.599, 17.096], [1.284, 4.631, 12.396], [7.995, 0.951, 14.231], [6.97, 8.084, 17.438], [3.3, 2.629, 19.378], [0.209, 0.917, 15.007], [1.444, 1.312, 11.874], [5.822, 2.967, 14.901], [4.011, 2.745, 12.654]]}, "notes_on_the_results": {"known_limit": "Where our DFT code holds a lanthanide's 4f shell in the core, it uses pslibrary's PAW files with an added f projector. That projector was set by agreement with VASP, so a repeat in VASP isn't wholly independent. "}, "run_times": ["melt and quench of 2 cells with the learned potential PET-MAD, 64 runs (174 atoms): 2,315 to 6,805 s each on 4 vCPUs (AMD EPYC, Intel Xeon).", "r²SCAN relaxation in our DFT code, 128 runs (174 atoms): 188 to 1,014 s each on 16 vCPUs (AMD EPYC, Intel Xeon).", "HSE06 single point in our DFT code, 4 runs (174 atoms): 614 to 946 s each on 16 vCPUs (AMD EPYC, Intel Xeon)."]}